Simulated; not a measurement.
{"formula": "Ti2FeGa2", "space_group": "I4_1/amd", "property": "magnetic moments under pressure", "method": {"name": "r²SCAN, from cells of slightly less and more volume with the shape and atoms relaxed, at 0 K", "program": "dft", "known_error": "In our tests of r²SCAN on three strongly magnetic metals, the net moment's fall with pressure was within 12% of the measured one in two of them, but three times too small in YFe₂, and in 29 crystals whose d ln m/d ln V was 1 or more, another meta-GGA found no magnetic order in half, and typically differed by a factor of two in the rest."}, "notes": ["The remaining notes are on the crystal's structure and ground state.", "r²SCAN puts the magnetic metals Cr, Fe and Co too low in energy beside many of their compounds, so one that has been made can seem unstable, most of all where that element is among its competing phases."], "caution": "The crystal's structure or ground state is in some doubt; see the notes after the results.", "values": {"log_moment_slope_with_log_volume": 23.8, "hydrostatic_bulk_modulus_GPa": 113}, "structure": {"origin_choice": 2, "cell": {"a": 4.084, "c": 18.213}, "sites": [["Ti", "8e", 0, 0.25, 0.0543], ["Fe", "4a", 0, 0.75, 0.125], ["Ga", "8e", 0, 0.25, 0.2007]], "relaxed_in": "r²SCAN", "starting_structure": "a calculated one from the Alexandria database"}, "ground_state": {"method": "r²SCAN", "program": "dft", "energy_above_hull_meV_per_atom": 75, "magnetic_order": "ferrimagnetic", "kind_of_order_is_decided_in_this_method": false}, "notes_on_the_results": {"notes": ["With 2% less and more volume (steps of 0.02 in ln V), and the shape and atoms relaxed, in the same magnetic order, the pressure changes by +2.40 and −2.12 GPa, which is a bulk modulus of 113 GPa. Each 1% of volume changes a by 0.35% and c by 0.30%.", "The integral of the spin density's size, which is 0.28 μB per atom, changes by −54.84% when squeezed and by +40.46% when stretched, so d ln m/d ln V is 23.82. The net moment changes by −0.011 and −0.001 μB per formula unit.", "The remaining notes are on the crystal's structure and ground state.", "The magnetic order is undecided, since the lowest states are too close to rank with confidence. DFT often gives a metal weak moments that the real one lacks, so this one's may not be real."]}, "run_times": {"this_property": ["r²SCAN relaxation in a fixed cell, 6 runs (10 atoms, 576 k-points, spin-polarised): from 17 s (2 steps) to 52 s (3 steps) on 16 vCPUs, summing to 3.1 min."]}}